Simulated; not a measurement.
{"formula": "NbZn15", "space_group": "P-6m2", "property": "optical response and colour of a metal", "method": {"name": "r²SCAN", "program": "dft", "known_error": "In our tests on 21 metals, its reflectance near 633 nm missed the measured one by 4 percentage points in the median, but by 19 to 28 in copper, TiN and AuAl₂, and in an earlier test by 38 in VN."}, "notes": ["The spectrum is that of independent particles, without local fields or spin–orbit coupling. The free electrons' damping isn't calculated, but taken as 0.1 eV. The transitions between bands are smeared by 0.1 eV, and their lifetimes, which would smooth peaks and dips, are left out.", "A reflectance is a flat surface's at normal incidence, and the colour is that of its mirror reflection in daylight. They and ε are means over polarisations. The film is free-standing and has that mean ε, and the sunlight is AM1.5G. The sphere is far smaller than the wavelength, and a value for a range is a mean over photon energy.", "The lowest plasmon is taken as the first energy at which ε₁ rises through zero with an ε₂ under 2, or under 5 if that zero is sharp. The strongest peak of energy loss can lie far higher. Over 8 eV ε₁ often grazes zero, so the plasmon can be many eV wide, and another zero could have counted. Its energy hasn't been tested against measurement."], "values": {"unscreened_plasma_energy_of_free_electrons_eV": 4.85, "least_unscreened_plasma_energy_over_polarisations_eV": 3.87, "polarisation_of_plasmon_and_onset": "across c", "lowest_plasmon_eV": 13.88, "interband_onset_eV": null, "reflectance_percent": {"450 nm": 71, "550 nm": 68, "633 nm": 68, "650 nm": 69}, "permittivity_at_633_nm": {"ε1": -11, "ε2": 35}, "interband_ε2": {"0.5 eV": 125, "0.75 eV": 77, "1 eV": 49, "1.25 eV": 47, "1.5 eV": 39, "2 eV": 33, "3 eV": 19, "5 eV": 3.8}, "plasmonic_quality_−ε1/ε2_at_633_nm": 0.32, "colour_CIELAB": {"L*": 86, "a*": 0, "b*": -3, "C*": 3}, "sunlight_absorbed_by_an_opaque_piece_percent": 29, "daylight_through_a_10_nm_film_percent": 11, "width_of_hyperbolic_range_eV": 0.0, "absorption_of_a_small_sphere_in_water_um2_per_um3": {"400 to 700 nm": 8.2, "700 to 1350 nm": 3.0}, "mean_interband_ε2_from_800_to_2500_nm": 63}, "structure": {"cell": {"a": 5.579, "c": 8.624}, "sites": [["Nb", "1a", 0, 0, 0], ["Zn", "1b", 0, 0, 0.5], ["Zn", "2h", "1/3", "2/3", 0.2457], ["Zn", "3j", 0.5026, 0.4974, 0], ["Zn", "3k", 0.4978, 0.5022, 0.5], ["Zn", "6n", 0.8332, 0.1668, 0.2552]], "relaxed_in": "r²SCAN", "starting_structure": "a calculated one from the Alexandria database"}, "ground_state": {"method": "r²SCAN", "program": "dft", "energy_above_hull_meV_per_atom": 61, "magnetic_order": "none"}, "notes_on_the_results": {"notes": ["The free electrons' plasma energy is 4.85 eV (5.3 across c and 3.9 along c). The plasmon is given for light polarised across c, where the crystal conducts best. With the transitions between bands, the lowest plasmon lies at 13.88 eV, where that polarisation's ε₁ rises through zero and ε₂, with the free electrons' part, is 0.66.", "For light polarised across c, the ε₂ of the transitions between bands is already over 1 at 0.3 eV, the lowest energy that is looked at, so no onset is given. A clear window, in which it stays under 1 just above the plasmon, is looked for only where the plasmon lies under 5 eV.", "The absorption of a small sphere of it in water has no strong, clear peak between 0.5 and 5 eV, but rises to 59 μm² per μm³ by 5 eV. The sphere's plasmon needs ε₁ near −3.5 and a small ε₂.", "From 0.94 eV to 1.68 eV, ε₁ is negative for one polarisation and positive for another. But to count as hyperbolic it has to be larger in size than ε₂ in both, and no such range is 0.05 eV wide. Within that stretch it comes nearest at 1.08 eV, where ε is −27 + 52i across c and 14 + 56i along c."]}, "run_times": {"this_property": ["r²SCAN single point with independent-particle optics (16 atoms, 320 k-points, 178 bands, k·p interpolation between the k-points): 2.5 min on 4 vCPUs (AMD EPYC)."]}}